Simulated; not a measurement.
{"material": "amorphous SiO₂/largely crystalline HfO₂ with an oxide layer of 75% Ca and 25% Sr", "family": "dipole layers between amorphous silica and largely crystalline hafnia", "design": {"dopant": "Sr", "codopant": "Ca", "share": 75}, "added_cations_1e14_per_cm2": {"Ca": 5.44, "Sr": 1.81}, "method": "Learned potentials made this structure. NEP89 quenched the two films, and PET-MAD relaxed them, and then, with every mass set to 25 u, melted the middle of the stack at 5000 K, held it at 3200 K for 4.5 ps, cooled it to 1400 K in 9 ps and then to 100 K, and relaxed it. r²SCAN at 500 eV (PAW, Γ point, dipole correction) then relaxed it for up to 12 steps, towards 0.12 eV/Å. Atoms tagged 0 stayed where the potentials put them, and those tagged 2 moved as one body. The undoped stacks' and crystalline oxides' values were calculated beforehand in the DFT code, with the same PAW files. A threshold shift is the vacuum step of a blank, which is the same stack with a layer of HfO₂, less this stack's.", "check_against_measurements": "This method missed its check: for six elements, differences between mean shifts were 0.32 V off, where 0.25 was allowed and predicting no change gives 0.44. That supports a large change's direction, and not its size. The other quantities are unchecked. No measured shift was compared for Ca. Measured with Sr alone, in other stacks: the most negative of five caps of unknown dose (Kirsch et al., Applied Physics Letters, 2008), whose shifts were 0.25 to 0.6 V in size (Sivasubramani et al., VLSI Symposium 2007).", "limits": "There is no silicon channel, gate metal or fixed charge, and the layer was put at the interface by hand. The potentials have no explicit long-range electrostatics. PET-MAD's energies favour large dipoles more than r²SCAN's do, so it probably exaggerates differences between layers. The slab's free faces can set its gap. The melt's height is fixed by an assumed volume for each oxide, which the added thickness mostly repeats.", "note": "This is one small glass. Its step scatters from glass to glass by 0.6 to 1.2 V, depending on the layer, so only the mean of many is a prediction. A state's shares are as the DFT code divides it among the atoms, and another division would give other shares.", "zero_of_the_shifts": "The blank only adds HfO₂ to HfO₂, which should shift nothing, yet its vacuum step lies 0.26 ± 0.05 V from that of the stack with no layer, for an unknown cause. So the zero of these shifts is unsure by about that much, and those from the blank were mostly more negative than the measured ones.", "threshold_shift_of_all_cells_V": {"mean": -0.994, "standard_error": 0.088, "cells": 128, "mean_from_the_stack_with_no_layer": -0.729}, "r2SCAN": {"vacuum_step_hafnia_less_silica_eV": 0.704, "slab_gap_eV": 3.299, "highest_filled_state_shares": {"O": 0.94, "Si": 0.0, "Hf": 0.03, "Ca": 0.01, "Sr": 0.01}, "lowest_empty_state_shares": {"O": 0.68, "Si": 0.25, "Hf": 0.0, "Ca": 0.06, "Sr": 0.01}, "threshold_shift_V": -2.119, "largest_force_left_eV_per_angstrom": 0.071, "dopants": {"Ca": {"effective_coordination_number": 4.65, "oxygen_bond_angstrom": 2.296, "share_of_its_oxygens_on_Si": 0.38, "share_of_its_oxygens_on_Hf": 0.66}, "Sr": {"effective_coordination_number": 4.88, "oxygen_bond_angstrom": 2.506, "share_of_its_oxygens_on_Si": 0.67, "share_of_its_oxygens_on_Hf": 0.67}}, "Si_O_Si_bridges": 41, "oxygens_on_one_Si": 14, "O_O_bonds": 0}, "structure_from_the_learned_potentials": {"cell_angstrom": [10.5, 10.5, 29.0], "elements": "O O O O O Si Si O Si Si Si O Si Si O O O Si O Si Si O O Si Si Si O O O O O Si O O O O O O O O Si O O O Si O O O O O O O O Si O O O Si Si O Si Si Si O Si O Si O O O O O Hf O O O Hf O Hf O O O O O O O Hf O O O Hf Hf O O O O Hf O O O O O O Hf Hf O Hf O Hf O O Hf O O Hf Hf O O Hf O Hf O Hf O Hf O Hf O O Hf O Hf O O Hf O O O O O O O Hf Hf O Ca Ca Ca O Ca Sr O O Ca O O Ca O Sr O", "tags": "1010110000001111001011010011000100110011101000010101110010110100101101102112222212121122122122212121111111122221112221122112111222121212212112111111111111111111", "positions_angstrom": [[8.24, 6.505, 12.271], [6.463, 9.793, 5.367], [8.806, 3.983, 12.883], [7.145, 3.904, 5.748], [6.456, 5.873, 14.03], [9.347, 0.793, 9.155], [5.062, 9.721, 6.205], [4.737, 3.018, 6.291], [2.286, 0.317, 6.284], [1.471, 7.931, 7.553], [6.609, 5.971, 8.64], [3.157, 4.156, 8.021], [2.563, 7.193, 10.328], [9.153, 5.202, 11.944], [9.871, 10.128, 10.026], [4.08, 5.42, 15.248], [5.326, 6.929, 8.265], [5.747, 4.28, 6.482], [1.964, 7.59, 11.793], [3.699, 2.698, 7.48], [1.004, 6.891, 12.983], [4.988, 2.272, 11.16], [3.79, 0.089, 5.648], [5.601, 4.993, 15.117], [8.681, 3.822, 6.315], [6.807, 9.943, 8.634], [0.178, 8.199, 13.494], [4.104, 7.681, 10.379], [4.597, 8.189, 6.095], [6.177, 4.528, 8.033], [0.676, 4.201, 8.659], [3.746, 1.808, 10.274], [8.748, 3.639, 7.935], [8.982, 10.395, 5.428], [2.46, 5.611, 10.092], [6.488, 6.244, 10.222], [1.889, 9.407, 6.996], [8.011, 6.479, 7.919], [9.6, 2.266, 9.876], [7.612, 0.803, 9.086], [2.185, 4.233, 9.316], [4.516, 2.015, 8.699], [6.413, 5.206, 16.52], [9.978, 0.842, 7.644], [9.97, 1.032, 6.028], [5.452, 10.163, 7.744], [8.366, 7.775, 5.605], [2.509, 2.967, 10.242], [2.732, 6.909, 7.301], [0.659, 0.294, 13.125], [0.962, 0.732, 5.42], [10.442, 3.238, 15.399], [3.058, 0.409, 10.426], [0.457, 9.647, 14.237], [9.45, 2.54, 5.668], [2.49, 1.681, 7.158], [5.968, 7.802, 12.217], [7.912, 9.303, 5.946], [5.707, 7.703, 10.63], [6.435, 8.968, 9.879], [9.066, 6.73, 6.659], [7.073, 7.129, 13.207], [4.341, 6.862, 6.956], [4.889, 5.607, 6.051], [5.723, 1.872, 15.054], [9.337, 5.275, 5.978], [9.725, 3.757, 9.233], [4.485, 1.117, 14.337], [0.046, 7.358, 6.99], [1.603, 7.988, 9.23], [9.042, 4.753, 10.322], [7.828, 9.237, 7.579], [9.583, 9.347, 22.093], [9.448, 5.743, 19.867], [4.306, 2.568, 19.948], [0.196, 0.597, 21.814], [6.914, 7.597, 23.184], [5.763, 2.347, 23.624], [4.324, 2.345, 22.104], [2.955, 9.339, 23.566], [9.432, 9.728, 19.941], [0.511, 5.848, 23.629], [4.252, 4.143, 17.939], [5.764, 5.85, 23.624], [9.639, 10.064, 15.102], [9.427, 2.187, 20.055], [6.915, 4.098, 23.189], [2.954, 5.842, 23.577], [1.717, 9.51, 19.54], [0.196, 4.095, 21.817], [9.58, 2.347, 22.096], [2.776, 7.647, 19.404], [2.918, 0.596, 21.618], [5.444, 4.095, 21.808], [2.955, 2.338, 23.582], [6.583, 4.443, 19.199], [9.582, 5.847, 22.092], [1.684, 2.195, 19.148], [0.511, 2.344, 23.633], [1.697, 5.784, 19.785], [5.993, 0.56, 18.993], [7.643, 2.395, 18.26], [7.145, 1.055, 14.869], [3.234, 0.405, 15.728], [0.344, 5.828, 18.214], [4.327, 9.033, 19.902], [7.628, 9.674, 15.579], [5.445, 7.593, 21.798], [4.326, 5.843, 22.103], [2.921, 7.583, 21.618], [8.202, 2.351, 23.561], [5.444, 5.896, 18.266], [3.687, 10.083, 17.416], [1.56, 7.376, 17.776], [1.663, 7.592, 23.203], [1.662, 4.092, 23.209], [8.171, 4.097, 21.604], [4.181, 5.839, 19.932], [5.64, 2.678, 18.399], [8.171, 0.601, 21.604], [6.912, 0.598, 23.187], [9.432, 6.74, 17.188], [0.54, 0.525, 19.632], [8.202, 9.348, 23.554], [2.833, 4.106, 19.392], [10.05, 0.918, 17.918], [8.061, 0.619, 19.093], [2.919, 4.085, 21.625], [0.512, 9.345, 23.631], [4.328, 9.344, 22.095], [1.654, 4.373, 17.514], [1.664, 0.593, 23.205], [5.743, 9.186, 16.027], [0.199, 7.598, 21.809], [8.485, 3.958, 19.478], [5.764, 9.347, 23.617], [8.203, 5.851, 23.556], [1.897, 9.495, 15.08], [8.173, 7.595, 21.602], [6.529, 7.501, 18.675], [4.151, 7.423, 17.774], [5.442, 0.597, 21.802], [0.483, 2.61, 17.192], [5.505, 9.146, 18.026], [7.75, 9.702, 17.651], [2.815, 7.411, 15.907], [3.518, 0.535, 19.415], [2.257, 4.13, 15.146], [1.668, 6.19, 14.252], [1.26, 9.942, 11.12], [9.382, 1.844, 13.741], [5.224, 1.858, 16.615], [7.671, 8.182, 14.25], [8.623, 7.786, 19.039], [9.644, 4.066, 17.84], [2.148, 1.93, 16.165], [6.537, 2.766, 9.863], [5.879, 3.437, 14.62], [8.762, 5.147, 15.552], [0.167, 5.778, 12.14]]}, "structure_after_r2SCAN": {"cell_angstrom": [10.5, 10.5, 29.0], "elements": "O O O O O Si Si O Si Si Si O Si Si O O O Si O Si Si O O Si Si Si O O O O O Si O O O O O O O O Si O O O Si O O O O O O O O Si O O O Si Si O Si Si Si O Si O Si O O O O O Hf O O O Hf O Hf O O O O O O O Hf O O O Hf Hf O O O O Hf O O O O O O Hf Hf O Hf O Hf O O Hf O O Hf Hf O O Hf O Hf O Hf O Hf O Hf O O Hf O Hf O O Hf O O O O O O O Hf Hf O Ca Ca Ca O Ca Sr O O Ca O O Ca O Sr O", "tags": "1010110000001111001011010011000100110011101000010101110010110100101101102112222212121122122122212121111111122221112221122112111222121212212112111111111111111111", "positions_angstrom": [[8.236, 6.524, 12.156], [6.463, 9.793, 5.367], [8.863, 4.017, 12.825], [7.145, 3.904, 5.748], [6.415, 5.745, 13.816], [9.342, 0.787, 9.154], [5.062, 9.721, 6.205], [4.737, 3.018, 6.291], [2.286, 0.317, 6.284], [1.471, 7.931, 7.553], [6.609, 5.971, 8.64], [3.157, 4.156, 8.021], [2.59, 7.196, 10.31], [9.156, 5.23, 11.865], [9.855, 10.11, 10.013], [4.032, 5.266, 14.984], [5.326, 6.929, 8.265], [5.747, 4.28, 6.482], [2.023, 7.575, 11.777], [3.699, 2.698, 7.48], [0.969, 6.879, 12.887], [4.978, 2.273, 11.156], [3.79, 0.089, 5.648], [5.56, 4.859, 14.904], [8.681, 3.822, 6.315], [6.807, 9.943, 8.634], [0.148, 8.208, 13.325], [4.118, 7.711, 10.337], [4.597, 8.189, 6.095], [6.177, 4.528, 8.033], [0.676, 4.201, 8.659], [3.742, 1.802, 10.266], [8.748, 3.639, 7.935], [8.982, 10.395, 5.428], [2.503, 5.617, 10.057], [6.468, 6.247, 10.214], [1.889, 9.407, 6.996], [8.011, 6.479, 7.919], [9.616, 2.257, 9.867], [7.61, 0.811, 9.078], [2.187, 4.236, 9.314], [4.516, 2.015, 8.699], [6.343, 5.096, 16.313], [9.978, 0.842, 7.644], [9.97, 1.032, 6.028], [5.452, 10.163, 7.744], [8.366, 7.775, 5.605], [2.516, 2.974, 10.241], [2.732, 6.909, 7.301], [0.661, 0.291, 13.029], [0.962, 0.732, 5.42], [10.425, 3.099, 15.241], [3.056, 0.4, 10.365], [0.455, 9.626, 14.127], [9.45, 2.54, 5.668], [2.49, 1.681, 7.158], [5.973, 7.83, 12.207], [7.912, 9.303, 5.946], [5.712, 7.715, 10.63], [6.453, 8.968, 9.871], [9.066, 6.73, 6.659], [7.068, 7.059, 13.147], [4.341, 6.862, 6.956], [4.889, 5.607, 6.051], [5.71, 1.746, 14.831], [9.337, 5.275, 5.978], [9.725, 3.748, 9.225], [4.488, 0.999, 14.089], [0.046, 7.358, 6.99], [1.606, 7.989, 9.222], [8.98, 4.74, 10.261], [7.828, 9.237, 7.579], [9.514, 9.158, 21.906], [9.392, 5.555, 19.687], [4.262, 2.394, 19.749], [0.127, 0.408, 21.627], [6.846, 7.408, 22.998], [5.694, 2.158, 23.437], [4.255, 2.156, 21.917], [2.886, 9.15, 23.379], [9.382, 9.546, 19.761], [0.442, 5.658, 23.443], [4.211, 3.972, 17.735], [5.695, 5.661, 23.437], [9.627, 10.018, 14.974], [9.361, 1.998, 19.869], [6.847, 3.909, 23.003], [2.885, 5.653, 23.391], [1.676, 9.31, 19.361], [0.128, 3.906, 21.63], [9.512, 2.158, 21.909], [2.736, 7.469, 19.226], [2.849, 0.406, 21.432], [5.375, 3.906, 21.621], [2.886, 2.149, 23.396], [6.538, 4.267, 18.981], [9.513, 5.658, 21.906], [1.64, 2.012, 18.969], [0.443, 2.156, 23.446], [1.639, 5.6, 19.622], [5.938, 0.394, 18.812], [7.588, 2.212, 18.083], [7.148, 0.949, 14.688], [3.292, 0.311, 15.566], [0.31, 5.641, 18.052], [4.288, 8.851, 19.708], [7.618, 9.59, 15.473], [5.376, 7.404, 21.611], [4.258, 5.654, 21.916], [2.852, 7.394, 21.431], [8.134, 2.162, 23.375], [5.396, 5.736, 18.087], [3.644, 9.935, 17.247], [1.544, 7.171, 17.591], [1.595, 7.404, 23.016], [1.593, 3.903, 23.022], [8.102, 3.908, 21.418], [4.127, 5.661, 19.729], [5.586, 2.509, 18.201], [8.102, 0.412, 21.418], [6.843, 0.409, 23.0], [9.395, 6.565, 17.04], [0.498, 0.326, 19.454], [8.134, 9.159, 23.367], [2.792, 3.928, 19.209], [10.016, 0.746, 17.745], [8.009, 0.457, 18.964], [2.85, 3.896, 21.438], [0.444, 9.156, 23.444], [4.259, 9.154, 21.909], [1.625, 4.188, 17.348], [1.595, 0.404, 23.018], [5.704, 9.154, 15.838], [0.13, 7.409, 21.622], [8.432, 3.777, 19.299], [5.695, 9.158, 23.43], [8.134, 5.662, 23.37], [1.897, 9.422, 14.925], [8.105, 7.406, 21.415], [6.492, 7.336, 18.486], [4.126, 7.271, 17.571], [5.373, 0.408, 21.615], [0.465, 2.423, 17.029], [5.466, 8.983, 17.852], [7.72, 9.536, 17.501], [2.791, 7.323, 15.747], [3.479, 0.355, 19.249], [2.193, 4.01, 15.006], [1.559, 6.122, 14.149], [1.267, 9.91, 11.092], [9.341, 1.784, 13.599], [5.174, 1.7, 16.383], [7.7, 8.013, 14.253], [8.576, 7.603, 18.882], [9.619, 3.872, 17.676], [2.151, 1.796, 15.987], [6.539, 2.798, 9.912], [5.91, 3.313, 14.419], [8.719, 4.988, 15.433], [0.166, 5.83, 11.93]]}, "run_times": ["melt and quench of 2 cells with the learned potential PET-MAD, 64 runs (160 atoms): 1,913 to 5,039 s each on 4 vCPUs (AMD EPYC, Intel Xeon).", "r²SCAN relaxation, 128 runs (160 atoms): 140 to 830 s each on 16 vCPUs (AMD EPYC, Intel Xeon).", "HSE06 single point, 4 runs (160 atoms): 437 to 638 s each on 16 vCPUs (AMD EPYC)."]}